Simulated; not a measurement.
{"formula": "LiSrTa2O6(OH)", "space_group": "Ama2", "property": "lattice thermal conductivity", "of": {"temperature_K": 300}, "method": {"name": "harmonic phonons by finite displacements in r²SCAN", "program": "Our DFT code for the forces and phonopy 4.13 for the interpolation, with our own scripts for the force constants and sums", "known_error": "In our tests of r²SCAN, 11 of 136 crystals with a measured structure had an imaginary mode, and in 7 crystals whose lowest mode was at 20i to 73i cm⁻¹, VASP's lay within 9 cm⁻¹ of it."}, "notes": ["The values leave out spin–orbit coupling.", "The remaining notes are on the crystal's structure and ground state.", "The gap in r²SCAN is typically 20 to 30% too narrow, by our tests."], "caution": "Some of these results are doubtful; see the notes after them.", "structure": {"cell": {"a": 5.562, "b": 5.531, "c": 18.736}, "sites": [["Li", "4a", 0, 0, 0], ["Sr", "4b", 0.25, 0.2483, 0.2437], ["Ta", "4b", 0.25, 0.2489, 0.6316], ["Ta", "4b", 0.25, 0.2478, 0.8587], ["O", "4a", 0, 0, 0.1239], ["O", "4a", 0, 0, 0.346], ["O", "4a", 0, 0, 0.6433], ["O", "4a", 0, 0, 0.8323], ["O", "4b", 0.25, 0.2054, 0.9539], ["O", "4b", 0.25, 0.2311, 0.5242], ["O", "4b", 0.25, 0.2863, 0.7351], ["H", "4b", 0.25, 0.0777, 0.4992]], "relaxed_in": "r²SCAN", "starting_structure": "a calculated one from the Materials Cloud three-dimensional crystals database, as copied in the data set Massive Atomic Diversity"}, "values": {"conductivity_W_per_m_K": null}, "ground_state": {"method": "r²SCAN", "program": "our DFT code", "energy_above_hull_meV_per_atom": 19, "magnetic_order": "none"}, "notes_on_the_results": {"notes": ["No conductivity was calculated, since the Boltzmann equation needs every phonon to be real.", "There are imaginary modes at 2 of the 6 wavevectors that were calculated. The lowest calculated mode is 51i cm⁻¹ at Γ. It has 97% of its kinetic energy on O. O moves furthest. So the crystal would distort at 0 K, unless zero-point motion prevents it. Heat can make such a structure stable, which harmonic phonons can't show."]}, "run_times": {"this_property": ["Our DFT code, r²SCAN single point (24 atoms, 96 k-points): 36 s on 4 vCPUs (AMD EPYC).", "Our DFT code, r²SCAN single point, 187 runs: from 11 s (24 atoms, 96 k-points) to 45 s (48 atoms, 48 k-points) on 16 vCPUs, summing to 86 min.", "Our DFT code, r²SCAN DFPT permittivity and Born charges with their ground state (24 atoms, 75 k-points, further k-points of its own for the field's response): 43 s on 16 vCPUs (AMD EPYC).", "phonopy, phonon spectrum and thermal properties from given force constants (24 atoms): 8 s on 4 vCPUs (AMD EPYC).", "phonopy, phonon density of states from given force constants (24 atoms): 3 s on 4 vCPUs (AMD EPYC).", "Together these used 23 vCPU-hours."]}}